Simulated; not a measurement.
{"formula": "Ag3Bi4O12", "space_group": "Im-3", "property": "relaxed structure and formation energy", "method": {"name": "r²SCAN", "program": "dft", "known_error": "On oxides and halides in our tests, it missed measured formation enthalpies by 0.07 eV per atom and volumes by 1% on average. Its competing phases and elements may have used any of our builds. Put on one zero, their energies agreed within 0.13 meV per atom in nine of ten, but about one magnetic run in fifty ended in another state."}, "notes": ["A learned potential took the relaxation's first steps, and DFT finished it. No distortion of lower symmetry was looked for, except any that an order of spins or orbitals brings, so the crystal may be unstable against one.", "The values with spin–orbit coupling rest on a further run, with no atom moved. All the others leave it out. In our tests on four compounds of Pb, formation energies lay 0.12 eV per atom below measured enthalpies on average without the coupling, and 0.03 below with it.", "The hull is built from a list of measured and predicted phases of these elements, in the same method. Most of those were relaxed by a learned potential and then loosely by DFT, which in a few left the potential's cell as it was.", "In our tests the cohesive energies of 22 transition metals missed by 0.4 eV per atom on average, and a compound carries its elements' errors in proportion.", "Without spin–orbit coupling, which lowers free atoms of Tl, Pb, Bi and Po, the cohesive energy is too high.", "The states at the Fermi level are averaged over about 0.1 eV.", "The formation energy is relative to fcc Ag, rhombohedral Bi and O₂ molecules.", "Our list of phases has no other structure of this formula, so none was compared."], "caution": "Some of these results are doubtful; see the notes after them.", "structure": {"cell": {"a": 8.221}, "sites": [["Ag", "6b", 0, 0.5, 0.5], ["Bi", "8c", 0.25, 0.25, 0.25], ["O", "24g", 0, 0.1757, 0.3251]], "relaxed_in": "r²SCAN", "before_relaxation": {"source": "a calculated one from the Alexandria database", "space_group": "Im-3", "cell": {"a": 8.342}, "sites": [["Ag", "6b", 0, 0.5, 0.5], ["Bi", "8c", 0.25, 0.25, 0.25], ["O", "24g", 0, 0.1763, 0.3258]]}}, "values": {"formation_energy_eV_per_atom": -0.71, "energy_above_hull_meV_per_atom": 35, "cohesive_energy_eV_per_atom": 3.44, "band_gap_eV": 0.0, "states_at_fermi_level_per_eV_per_atom": 0.24, "unenhanced_sommerfeld_coefficient_mJ_per_K2_per_mol_of_atoms": 0.57, "density_g_per_cm3": 8.08, "volume_Å3_per_atom": 14.62, "magnetic_order": "none", "formation_energy_with_spin_orbit_eV_per_atom": -0.608, "band_gap_with_spin_orbit_eV": 0.0, "states_at_fermi_level_with_spin_orbit_per_eV_per_atom": 0.25, "dimensions_of_bonding": 3, "is_polar": false, "nearest_neighbours_Å": {"Ag–O": 2.04, "Bi–O": 2.23}, "neighbours": {"Ag": "4 O at 2.04 Å [AgO₄ square]", "Bi": "6 O at 2.23 Å [BiO₆ octahedron, angles 85 to 95°]", "O": "1 Ag at 2.04 Å and 2 Bi at 2.23 Å"}, "shortest_distances_of_other_pairs_Å": {"Ag–Bi": 3.56}, "lowest_mixture_of_other_formulas": [{"formula": "BiO2", "space_group": "C2/c", "share_of_atoms": 0.632, "formation_energy_eV_per_atom": -1.1, "structure_is_from": "the Materials Project"}, {"formula": "AgO", "space_group": "P2_1/c", "share_of_atoms": 0.316, "formation_energy_eV_per_atom": -0.156, "structure_is_from": "the Materials Project"}, {"formula": "O2", "space_group": "C2/m", "share_of_atoms": 0.053, "formation_energy_eV_per_atom": -0.028, "structure_is_from": "the Materials Project"}], "energy_above_that_mixture_meV_per_atom": 35}, "notes_on_the_results": {"notes": ["Through its 4 O, Ag shares corners with 8 Bi. Through its 6 O, Bi shares corners with 6 Ag and 6 Bi (Bi–O–Bi 134°).", "The relaxed crystal is itself among the listed phases, one from Alexandria.", "No lower state came from starting with parallel or opposed spins. The first, coarse run had moments, which died in the relaxation.", "By the formula's charges, there are holes on its Ag or its anions, which r²SCAN may spread too far. So the real crystal may have moments or a gap, as most other salts with such holes do in our calculations."]}, "run_times": {"relaxation_and_ground_state": ["The learned potential PET-MAD, first guess at the structure, which DFT may not use (19 atoms): 17 s on 4 vCPUs (Intel Xeon).", "r²SCAN single point, 7 runs (19 atoms): from 8 s (5×5×5 k-mesh, light settings) to 20 s (7×7×7 k-mesh) on 4 vCPUs (AMD EPYC), summing to 90 s.", "r²SCAN single point, 6 runs (spin-polarised, light settings): from 10 s to 18 s (both of those: 38 atoms, 54 k-points) on 16 vCPUs (AMD EPYC), summing to 75 s.", "r²SCAN relaxation, 2 runs (19 atoms, 6×6×6 k-mesh, spin-polarised, 6 steps): 20 to 24 s each on 16 vCPUs (AMD EPYC).", "r²SCAN single point with band energies (19 atoms, 6×6×6 k-mesh, bands at 59 k-points): 9 s on 16 vCPUs (AMD EPYC).", "r²SCAN single point with density of states (19 atoms, 4×4×4 k-mesh, 8×8×8 k-mesh for the density of states): 11 s on 16 vCPUs (AMD EPYC).", "r²SCAN+SOC single point with density of states (19 atoms, 4×4×4 k-mesh, 8×8×8 k-mesh for the density of states): 19 s on 16 vCPUs (AMD EPYC).", "Together these used 49 vCPU-minutes."]}}